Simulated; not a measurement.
{"formula": "AmOBr", "space_group": "P4/nmm", "property": "relaxed structure and formation energy", "method": {"name": "r²SCAN+rVV10", "program": "dft", "known_error": "On compounds of Pa to Cm in our tests, with or without rVV10, it missed over 50 measured formation enthalpies by 0.07 to 0.08 eV per atom and 147 volumes by 2.2% on average."}, "notes": ["DFT took every step of the relaxation. No distortion of lower symmetry was looked for, except any that an order of spins or orbitals brings, so the crystal may be unstable against one.", "The values with spin–orbit coupling rest on a further run, with no atom moved and the spins started along c. All the others leave it out. With Pa to Cm we haven't tested the coupling's effect on the formation energy against measurement, and it can differ much between functionals and between programs.", "The hull is built from a list of measured and predicted phases of these elements, in the same method. Most of those were relaxed by a learned potential and then loosely by DFT, which in a few left the potential's cell as it was.", "In our tests the cohesive energies of Th to Cm missed by up to 1 eV per atom.", "The density takes Am's mass number as 243.", "Our list of phases has no other structure of this formula, so none was compared.", "Nearly all the compounds of Am from which the hull is built are copies of like elements' compounds, so a missing competing phase is likelier than usual.", "A partly filled 5f shell has several states in r²SCAN, and a calculation can end in one that is up to 0.1 eV per atom above the lowest, with another gap and another ranking of the magnetic orders. In our tests against measurement, r²SCAN bound trivalent americium too weakly, by about 0.8 eV for each Am atom, and tetravalent by 0.4. So it can make americium divalent where it really isn't.", "The moments on americium are the spins alone, without the orbital moment. In trivalent americium, the usual kind, the orbital moment cancels the spin, so americium may really have no moment.", "Americium has no stable isotope, so this crystal is radioactive.", "r²SCAN+rVV10 can give a metal moments that are too large, or that the real one lacks, and can choose the wrong order."], "caution": "Some of these results are doubtful; see the notes after them.", "values": {"formation_energy_eV_per_atom": -2.804, "energy_above_hull_meV_per_atom": 0, "cohesive_energy_eV_per_atom": 5.12, "band_gap_eV": 0.0, "states_at_fermi_level_per_eV_per_atom": 0.33, "unenhanced_sommerfeld_coefficient_mJ_per_K2_per_mol_of_atoms": 0.79, "density_g_per_cm3": 9.12, "volume_Å3_per_atom": 20.57, "magnetic_order": "ferromagnetic", "kind_of_order_is_decided_in_this_method": false, "net_moment_μB_per_formula_unit": 6.0, "formation_energy_with_spin_orbit_eV_per_atom": -2.857, "band_gap_with_spin_orbit_eV": 0.0, "states_at_fermi_level_with_spin_orbit_per_eV_per_atom": 1.19, "dimensions_of_bonding": 2, "is_polar": false, "nearest_neighbours_Å": {"Am–O": 2.32, "Am–Br": 3.19}, "neighbours": {"Am": "4 O at 2.32 Å and 4 Br at 3.19 Å", "O": "4 Am at 2.32 Å", "Br": "4 Am at 3.19 Å"}, "shortest_distances_of_other_pairs_Å": {"Am–Am": 3.7}, "lowest_mixture_of_other_formulas": [{"formula": "Am2Br5", "space_group": "P2_1/m", "share_of_atoms": 0.417, "formation_energy_eV_per_atom": -1.994, "structure_is_by_analogy": true}, {"formula": "Am9O16", "space_group": "P-1", "share_of_atoms": 0.298, "formation_energy_eV_per_atom": -3.264, "structure_is_by_analogy": true}, {"formula": "Am3O4Br", "space_group": "Cmcm", "share_of_atoms": 0.286, "formation_energy_eV_per_atom": -3.091, "structure_is_by_analogy": true}], "energy_above_that_mixture_meV_per_atom": -119}, "measured": ["Measured at an unlisted temperature: a = 3.982 Å and c = 7.644 Å (Weigel et al., Journal of the Less-Common Metals 63, 81, 1979; COD 1530991). The relaxed volume is 1.8% larger. In the measured cell, the relaxed fractional coordinates put every atom within 0.25 Å of its measured place. One Am atom's 4 nearest O in the measured crystal lie at a mean of 2.42 Å, and in the relaxed one the same atoms lie at a mean of 2.32 Å. Either the calculation or the measurement may be at fault, since published coordinates are often much less sure than the cell.", "Measured: formation enthalpy -887 kJ/mol (298 K).", "Measured: volume 20.20 Å³/atom (diffraction)."], "structure": {"origin_choice": 2, "cell": {"a": 3.941, "c": 7.945}, "sites": [["Am", "2c", 0.25, 0.25, 0.1536], ["O", "2a", 0.75, 0.25, 0], ["Br", "2c", 0.25, 0.25, 0.6502]], "relaxed_in": "r²SCAN+rVV10", "before_relaxation": {"source": "a measured one from the Crystallography Open Database", "space_group": "P4/nmm", "origin_choice": 2, "cell": {"a": 3.982, "c": 7.644}, "sites": [["Am", "2c", 0.25, 0.25, 0.1789], ["O", "2a", 0.75, 0.25, 0], ["Br", "2c", 0.25, 0.25, 0.6183]]}}, "notes_on_the_results": {"notes": ["The states at the Fermi level are averaged over about 0.1 eV. Its bands overlap so little that this average may be what gives it most of them, so they and the Sommerfeld coefficient are only rough.", "Through its 4 O and 4 Br, Am shares faces with 4 Am, edges with 4 Am, and corners with 4 Am.", "The strongest bonds, judged by their lengths, form layers, and the shortest contact between those is Br–Br at 3.67 Å.", "The formation energy is relative to double hcp Am (antiferromagnetic in r²SCAN+rVV10, unlike the real metal), O₂ molecules and solid Br₂.", "The magnetic order is undecided, since the lowest states are too close to rank with confidence.", "Any gap is under 0.05 eV, as the valence and conduction bands touch or nearly do. r²SCAN puts the filled 5f levels of americium too high and the empty ones too low, which can close a gap, and then makes its magnetic order unreliable. Such salts are usually insulators, so the real crystal may well have a gap.", "Spin–orbit coupling's change in the states at the Fermi level is so large that it may come from a sharp peak in the density of states, and is then unreliable."]}, "run_times": {"relaxation_and_ground_state": ["r²SCAN+rVV10 single point, 7 runs (spin-polarised): from 19 s (6 atoms, 64 k-points) to 35 s (6 atoms, 432 k-points, light settings) on 4 vCPUs (AMD EPYC), summing to 3.1 min.", "r²SCAN+rVV10 single point, 3 runs (108 k-points, spin-polarised, light settings): from 19 s (12 atoms) to 64 s (24 atoms) on 16 vCPUs (AMD EPYC), summing to 1.8 min.", "r²SCAN+rVV10 relaxation, 6 runs (spin-polarised): from 25 s (6 atoms, 1,024 k-points, 2 steps) to 13 min (24 atoms, 256 k-points, 5 steps) on 16 vCPUs (AMD EPYC), summing to 18 min.", "r²SCAN+rVV10 single point with band energies, 2 runs (6 atoms, 1,024 k-points, spin-polarised): 31 s (bands at 3 k-points) and 34 s (bands at 186 k-points) on 16 vCPUs.", "r²SCAN+rVV10 single point with density of states (6 atoms, 144 k-points, 1,152-point k-mesh for the density of states, spin-polarised): 20 s on 16 vCPUs (AMD EPYC).", "r²SCAN+rVV10+SOC single point with density of states (6 atoms, 144 k-points, 1,152-point k-mesh for the density of states): 49 s on 16 vCPUs (AMD EPYC).", "Together these used 6.1 vCPU-hours."]}}